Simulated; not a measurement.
{"series": "Guests put into the same voids of amorphous Ru₅₀Ta₅₀, in which only the guest changes", "guest": "Hf", "host": "amorphous Ru₅₀Ta₅₀", "what": "One extra Hf atom, put in turn into each cell's roomiest void and the roomiest that lies 4.5 Å or more from that, and the lowest way that was found out of the place in which it comes to rest. That can be the site of a host atom, which it has pushed away. These are single hops, often uphill or with neighbours moving too, and not a path across the film.", "method": "Plane-wave PAW DFT in our DFT code, in neutral cells at the host's own lattice, with a Gaussian smearing of 0.1 eV and no vibrational terms. r²SCAN relaxed the atoms to about 0.025 eV/Å, and ran climbing-image elastic bands to 0.06, at the one k-point (¼, ¼, ¼) and without the program's default test that a top has only one unstable direction. Its energies are single points with a search for lower electronic states, on a shifted 2×2×2 mesh, with a smooth cutoff centred on 510 eV, and are extrapolated to no smearing. PBEsol and RPBE have the same structures, scaled to the host's volume in that functional, with no relaxation or search of their own, so a very low barrier can come out negative. They start from r²SCAN's state, or for a foreign guest from V to Ni afresh, with a moment on it.", "search": "The learned potential PET-MAD-S 1.6 let the guest fall, up to six times, to any lower state that it found within 2 Å or behind a barrier under 0.3 eV. It then pulled it in up to 16 directions until it rested in a well 2 Å or more away, and relaxed up to six of those paths. r²SCAN ran up to four of the lowest. From r²SCAN's start, another learned potential then made bands to up to 32 points around the guest, and r²SCAN ran up to three of the lowest. Where r²SCAN met a lower start, both searches proposed again from there, for up to six rounds in all. r²SCAN's lowest band from the last start that moves the guest 1.8 Å or more is given, with any that ends in a well preferred.", "definitions": "The solution energy is the cell's with the guest, less the host's and that of an atom of the guest's element. Where the host relaxed to a lower state once the guest was taken out, that state is the reference (host_settled_by_eV). The barrier is the path's top over its start, and the top over the element is the sum of those two. Any settling of the glass along the path counts in its top and end. An element's reference is its crystal, relaxed in each functional: hexagonal close-packed Hf. A rate is (kT/h) exp(−barrier/kT), with that prefactor assumed, for a guest that is already at the start. It ignores the hop back, and so is no rate of diffusion. Neighbours lie within 0.45 Å of the sum of the two covalent radii. Charges and volumes are Bader's, and are null where the program warned of unstable basins at or beside the guest, and for Be, whose charges proved erratic. Moments are Hirshfeld's, and in a host that is otherwise no magnet a small one on the cell alone may be an artefact. atoms_near lists those within 3.6 Å of the guest, by their x, y and z from it in Å. band is at the one k-point, and gives each image's distance of the guest from its start in Å, and its energy in eV. Of the other bands, an unfinished one was usually stopped as too high, so its top is no saddle, and one to no well ends under 0.05 eV below its top. band's_warnings are the program's own codes. estimated_change_at_a_relaxed_volume_eV comes from the pressures and the bulk modulus, and isn't included in any value.", "lab_check": "This missed its check. In 16 scored cases in glasses of metals alone, the main method's mean barrier was on average 48% from the measured activation energy of diffusion (Hahn et al., 1987; Dörner and Mehrer, 1991; Sharma et al., 1994; Faupel et al., 2003; Rigoni et al., 2024), and too low in all, where our mark was 20%. So these single hops' barriers and rates shouldn't be taken for those of long-range diffusion. Changes between guests in one glass were off by a mean of 0.18 eV, or 65% of their measured size, and 8 of the 8 over 0.3 eV had the right sign. Ag's mean barrier in CuZr was 32% over a doubtful measurement that we had set aside beforehand. No solution energy was checked.", "known_errors": "Sites differ, so in nitrides and carbides a case's mean solution energy has a standard error of about 0.24 eV (34% of its typical size), and its mean barrier one of 0.23 eV (18%). In other hosts those are 0.16 eV (26%) and 0.18 eV (16%). A missed path leaves a barrier too high, and a missed site leaves a solution energy too high and usually its barrier too low. A settling of the glass that no run exposed counts as binding, and leaves a solution energy too low. The later rounds of the search lowered the first round's top by over 0.1 eV in 161 of 791 voids. In 5% of hops the motion across the top is chiefly the host's, so the barrier of the guest's own step may differ. In 15 cases, a search twice as hard from another seed moved 90 solution energies by a mean of 0.24 eV (31% of their mean size): 22 down and 14 up by over 0.1 eV, and at worst by 2.0. It moved 88 barriers by a mean of 0.29 eV (22% of their mean size): 22 down and 24 up by over 0.1 eV, and at worst by 2.5. It moved those 15 cases' mean barriers by a mean of 0.16 eV (12% of their mean size). Going from the one k-point to the mesh moved 1309 barriers of voids and vacancies by a mean of 0.05 eV (5% of their mean size), and a 3×3×3 mesh then moved 16 voids' barriers by a mean of 0.02 eV (1% of their mean size). VASP's r²SCAN, on the same structures, differed from 23 barriers by a mean of 0.005 eV (0.5% of their mean size). The test of a top's order left 13 voids' barriers unchanged, 12 of them in metallic glasses. Three more, in trial cells of nitrides, gave no comparison, as the repeat found a lower start. No larger cell was tried.", "the_host": {"cells": "3 periodic cells with no surface, chosen from four or five for a low energy and no strong Bragg peak, though so small a cell can be partly ordered or demixed. Learned potentials quenched them from the melt (NEP89, under 1 GPa, at about 9 K/ps; PET-MAD-S 1.6 at about 60 and 70 K/ps). The learned PET-MAD-S 1.6 annealed each briefly and kept whichever of 550 or more local disturbances, swaps of unlike atoms among them, lowered it, and r²SCAN relaxed it to about zero stress. Such a glass can still settle further, and a deposited film can be more porous, less pure or crystalline.", "atoms_in_a_cell": {"Ru": 50, "Ta": 50}, "in_r²SCAN_without_spin": {"density_g_cm3": 14.5, "one_cell's_rough_bulk_modulus_GPa": 250, "states_at_the_Fermi_level_per_eV_and_atom": 0.72, "mean_Bader_charges_e": {"Ru": -1.0, "Ta": 1.0}}}, "over_the_voids": {"solution_energy_eV": {"count": 6, "mean": {"r²SCAN": 0.14, "PBEsol": 0.05, "RPBE": 0.14}, "r²SCAN's_range": [-1.22, 1.03], "r²SCAN's_standard_error": 0.32, "methods'_agreement_beyond_0.05_eV": {"on_each_member's_sign": {"agree": 4, "disagree": 0, "too_close_to_tell": 2}, "on_each_pair's_order": {"agree": 14, "disagree": 0, "too_close_to_tell": 1}}}, "barrier_eV": {"count": 6, "mean": {"r²SCAN": 1.83, "PBEsol": 1.88, "RPBE": 1.72}, "r²SCAN's_range": [0.76, 3.53], "r²SCAN's_standard_error": 0.44, "methods'_agreement_beyond_0.05_eV": {"on_each_member's_sign": {"agree": 6, "disagree": 0}, "on_each_pair's_order": {"agree": 15, "disagree": 0}}}, "top_over_the_element_eV": {"count": 6, "mean": {"r²SCAN": 1.98, "PBEsol": 1.94, "RPBE": 1.87}, "r²SCAN's_range": [1.41, 3.57], "r²SCAN's_standard_error": 0.32, "methods'_agreement_beyond_0.05_eV": {"on_each_member's_sign": {"agree": 6, "disagree": 0}, "on_each_pair's_order": {"agree": 13, "disagree": 0, "too_close_to_tell": 2}}}}, "voids": [{"cell": 1, "solution_energy_eV": {"r²SCAN": -0.08, "PBEsol": -0.17, "RPBE": -0.03}, "barrier_eV": {"r²SCAN": 1.8, "PBEsol": 1.74}, "top_over_the_element_eV": {"r²SCAN": 1.72, "PBEsol": 1.56, "RPBE": 1.52}, "end_over_start_eV": {"r²SCAN": 1.07, "PBEsol": 1.01, "RPBE": 0.89}, "log10_of_the_hop's_rate_per_s": {"100 °C": {"r²SCAN": -11.4, "PBEsol": -10.6, "RPBE": -8.1, "spread": 3.3}, "400 °C": {"r²SCAN": -0.3, "PBEsol": 0.2, "RPBE": 1.5, "spread": 1.8}}, "in_r²SCAN": {"start's_distance_from_the_void_Å": 1.1, "at_the_start": {"neighbours": {"Ru": {"count": 7, "shortest_Å": 2.4, "mean_Å": 2.84}, "Ta": {"count": 7, "shortest_Å": 2.72, "mean_Å": 3.04}}, "charge_e": 1.26, "volume_Å³": 12.8, "moment_μB": 0.0, "atoms_near": "Ru 1.18 -1.80 1.07; Ru 1.96 1.75 -0.68; Ta -1.65 1.86 -1.10; Ru -1.52 -0.90 -2.13; Ru 0.80 0.87 2.51; Ta -1.14 -0.93 2.48; Ta 0.83 0.31 -2.74; Ru -2.90 -0.59 0.31; Ta -1.32 -2.79 0.07; Ta 0.02 2.92 1.00; Ru 0.90 -2.43 -1.74; Ru -1.96 1.54 1.92; Ta 2.88 -1.10 -0.99; Ta 3.05 0.37 1.43"}, "host_atoms_displaced_over_1_Å_at_the_start": {}, "rise_in_the_cell's_pressure_on_insertion_GPa": 2.84, "estimated_change_at_a_relaxed_volume_eV": {"solution_energy": -0.16, "barrier": -0.19}, "at_the_top": {"neighbours": {"Ru": {"count": 6, "shortest_Å": 2.7, "mean_Å": 2.97}, "Ta": {"count": 9, "shortest_Å": 2.85, "mean_Å": 3.32}}, "charge_e": 1.44, "volume_Å³": 14.6, "moment_μB": 0.0}, "moving_most_across_the_top": "Ru, 2.9 Å from the guest", "at_the_end": {"neighbours": {"Ru": {"count": 5, "shortest_Å": 2.73, "mean_Å": 2.87}, "Ta": {"count": 7, "shortest_Å": 2.88, "mean_Å": 3.0}}, "charge_e": 1.29, "volume_Å³": 14.2, "moment_μB": 0.0}, "jump_Å": 2.97, "neighbours_left_behind": 8, "other_atoms_that_moved_over_1_Å": ["Ru 2.6", "Ru 1.6"], "band": [[0.0, 0.0], [0.2, 0.33], [0.7, 0.7], [1.0, 0.52], [1.3, 0.21], [1.4, 0.49], [1.6, 1.3], [1.9, 1.45], [2.0], [2.4, 1.5], [3.0, 0.98]], "other_bands'_tops_eV": ["1.84", "2.13 (unfinished)", "2.57 (unfinished)", "3.24 (unfinished)"], "moved_with_spin": false, "rise_in_the_cell's_pressure_from_start_to_top_GPa": 1.34}}, {"cell": 1, "took_the_site_of_a_host_atom": "Ru", "solution_energy_eV": {"r²SCAN": 0.04, "PBEsol": -0.11, "RPBE": 0.02}, "barrier_eV": {"r²SCAN": 3.53, "PBEsol": 3.59, "RPBE": 3.39}, "top_over_the_element_eV": {"r²SCAN": 3.57, "PBEsol": 3.48, "RPBE": 3.41}, "end_over_start_eV": {"r²SCAN": 3.23, "PBEsol": 3.31, "RPBE": 3.04}, "log10_of_the_hop's_rate_per_s": {"100 °C": {"r²SCAN": -34.8, "PBEsol": -35.6, "RPBE": -32.9, "spread": 2.7}, "400 °C": {"r²SCAN": -13.3, "PBEsol": -13.7, "RPBE": -12.2, "spread": 1.5}}, "in_r²SCAN": {"start's_distance_from_the_void_Å": 1.9, "at_the_start": {"neighbours": {"Ru": {"count": 7, "shortest_Å": 2.72, "mean_Å": 2.94}, "Ta": {"count": 7, "shortest_Å": 2.73, "mean_Å": 3.06}}, "charge_e": 1.33, "volume_Å³": 13.7, "moment_μB": 0.0, "atoms_near": "Ru 2.67 -0.42 -0.30; Ta 1.69 2.11 -0.34; Ru -1.29 -0.51 -2.38; Ta -2.76 -0.35 0.13; Ru -1.20 -1.62 2.00; Ta 1.06 -2.56 1.02; Ru -1.37 -2.54 -0.70; Ru 1.15 -2.18 -1.67; Ru -0.26 2.17 -2.26; Ta -1.39 2.82 0.06; Ru 0.35 2.40 2.01; Ta 1.54 0.18 -2.80; Ta -1.71 1.08 2.59; Ta 2.29 0.58 2.39"}, "host_atoms_displaced_over_1_Å_at_the_start": {"Ru": 3, "Ta": 1}, "rise_in_the_cell's_pressure_on_insertion_GPa": 3.25, "estimated_change_at_a_relaxed_volume_eV": {"solution_energy": -0.21, "barrier": -0.16}, "at_the_top": {"neighbours": {"Ru": {"count": 6, "shortest_Å": 2.5, "mean_Å": 2.89}, "Ta": {"count": 8, "shortest_Å": 2.62, "mean_Å": 3.28}}, "charge_e": 1.16, "volume_Å³": 13.9, "moment_μB": 0.0, "atoms_near": "Ru 1.17 -1.97 0.99; Ru -0.22 2.44 -0.50; Ru -1.56 -1.90 -0.55; Ta 2.57 0.30 -0.39; Ta -2.35 1.16 0.24; Ru -0.86 0.92 2.52; Ta 0.61 -2.57 -1.74; Ta -1.44 -1.83 2.22; Ru 2.55 1.02 2.06; Ta 1.07 1.72 -2.89; Ru 2.03 -0.59 -2.83"}, "moving_most_across_the_top": "the guest", "at_the_end": {"neighbours": {"Ru": {"count": 6, "shortest_Å": 2.45, "mean_Å": 2.81}, "Ta": {"count": 6, "shortest_Å": 2.72, "mean_Å": 3.04}}, "charge_e": 1.14, "volume_Å³": 13.3, "moment_μB": 0.0}, "jump_Å": 3.73, "neighbours_left_behind": 9, "other_atoms_that_moved_over_1_Å": ["Ru 1.7", "Ru 1.5"], "band": [[0.0, 0.0], [0.4, 0.39], [0.7, 0.74], [1.0, 0.98], [1.4, 1.56], [2.0, 3.01], [2.6, 3.44], [3.2, 3.28], [3.5, 3.24], [3.6, 3.23], [3.7, 3.19]], "moved_with_spin": false, "rise_in_the_cell's_pressure_from_start_to_top_GPa": 1.06}}, {"cell": 2, "took_the_site_of_a_host_atom": "Ta", "solution_energy_eV": {"r²SCAN": -1.22, "PBEsol": -1.07, "RPBE": -1.04}, "barrier_eV": {"r²SCAN": 2.63, "PBEsol": 2.49, "RPBE": 2.4}, "top_over_the_element_eV": {"r²SCAN": 1.41, "PBEsol": 1.42, "RPBE": 1.36}, "end_over_start_eV": {"r²SCAN": 2.51, "PBEsol": 2.21, "RPBE": 2.24}, "log10_of_the_hop's_rate_per_s": {"100 °C": {"r²SCAN": -22.7, "PBEsol": -20.7, "RPBE": -19.6, "spread": 3.1}, "400 °C": {"r²SCAN": -6.6, "PBEsol": -5.5, "RPBE": -4.9, "spread": 1.7}}, "in_r²SCAN": {"start's_distance_from_the_void_Å": 1.9, "at_the_start": {"neighbours": {"Ru": {"count": 7, "shortest_Å": 2.68, "mean_Å": 2.98}, "Ta": {"count": 7, "shortest_Å": 2.93, "mean_Å": 3.12}}, "charge_e": 1.48, "volume_Å³": 13.9, "moment_μB": 0.0, "atoms_near": "Ru -1.35 0.94 2.12; Ru 0.86 2.36 1.33; Ru 2.51 -1.33 -0.02; Ru -0.29 1.15 -2.63; Ta 1.08 -0.98 -2.55; Ta -2.92 -0.15 0.40; Ru -1.44 -1.63 -2.06; Ta 2.55 1.33 -1.01; Ta 0.40 -3.13 -0.27; Ta -0.90 -1.64 2.58; Ta 0.27 3.11 -0.97; Ru -2.23 2.24 -0.82; Ta 1.50 0.34 2.93; Ru -2.04 -2.63 0.45"}, "host_atoms_displaced_over_1_Å_at_the_start": {"Ru": 1, "Ta": 2}, "rise_in_the_cell's_pressure_on_insertion_GPa": 3.23, "estimated_change_at_a_relaxed_volume_eV": {"solution_energy": -0.23, "barrier": -0.14}, "at_the_top": {"neighbours": {"Ru": {"count": 7, "shortest_Å": 2.51, "mean_Å": 3.23}, "Ta": {"count": 8, "shortest_Å": 2.67, "mean_Å": 3.26}}, "charge_e": 1.26, "volume_Å³": 15.9, "moment_μB": 0.0, "atoms_near": "Ru 1.49 1.90 0.71; Ta -2.43 -0.87 -0.68; Ru -1.84 1.61 -1.69; Ta 2.05 -0.23 2.25; Ta -0.16 -2.38 1.90; Ru -0.89 2.91 0.45; Ta 0.81 2.38 -1.79; Ta 1.31 -1.50 -2.53; Ta 3.01 0.65 -1.28; Ru 2.75 -1.95 -0.28; Ru -0.13 0.34 -3.36"}, "moving_most_across_the_top": "the guest", "at_the_end": {"neighbours": {"Ru": {"count": 6, "shortest_Å": 2.5, "mean_Å": 2.9}, "Ta": {"count": 6, "shortest_Å": 2.8, "mean_Å": 3.03}}, "charge_e": 1.18, "volume_Å³": 14.9, "moment_μB": 0.0}, "jump_Å": 2.17, "neighbours_left_behind": 7, "other_atoms_that_moved_over_1_Å": ["Ru 2.2", "Ta 1.3", "Ta 1.3", "Ru 1.2", "Ta 1.0", "Ta 1.0"], "band": [[0.0, 0.0], [0.1, 0.22], [0.2, 0.58], [0.3, 1.54], [0.3, 2.31], [0.3, 2.31], [0.4, 2.54], [1.1, 2.64], [1.7, 2.56], [2.0, 2.55], [2.2, 2.47]], "moved_with_spin": false, "rise_in_the_cell's_pressure_from_start_to_top_GPa": 0.89}}, {"cell": 2, "solution_energy_eV": {"r²SCAN": 1.03, "PBEsol": 0.86, "RPBE": 0.94}, "barrier_eV": {"r²SCAN": 0.76, "PBEsol": 0.97, "RPBE": 0.8}, "top_over_the_element_eV": {"r²SCAN": 1.79, "PBEsol": 1.83, "RPBE": 1.75}, "end_over_start_eV": {"r²SCAN": -0.53, "PBEsol": -0.26, "RPBE": -0.41}, "log10_of_the_hop's_rate_per_s": {"100 °C": {"r²SCAN": 2.7, "PBEsol": -0.2, "RPBE": 2.0, "spread": 2.9}, "400 °C": {"r²SCAN": 7.5, "PBEsol": 5.9, "RPBE": 7.1, "spread": 1.6}}, "in_r²SCAN": {"start's_distance_from_the_void_Å": 1.2, "at_the_start": {"neighbours": {"Ru": {"count": 6, "shortest_Å": 2.59, "mean_Å": 2.86}, "Ta": {"count": 7, "shortest_Å": 2.75, "mean_Å": 3.02}}, "charge_e": 1.3, "volume_Å³": 13.4, "moment_μB": 0.0}, "host_atoms_displaced_over_1_Å_at_the_start": {"Ru": 1, "Ta": 1}, "rise_in_the_cell's_pressure_on_insertion_GPa": 3.4, "estimated_change_at_a_relaxed_volume_eV": {"solution_energy": -0.25, "barrier": -0.07}, "at_the_top": {"neighbours": {"Ru": {"count": 6, "shortest_Å": 2.46, "mean_Å": 2.84}, "Ta": {"count": 7, "shortest_Å": 2.81, "mean_Å": 3.09}}, "charge_e": 1.24, "volume_Å³": 13.2, "moment_μB": 0.0, "atoms_near": "Ru 1.77 -1.52 -0.80; Ru 0.22 0.25 2.57; Ru -1.16 2.11 -1.15; Ru -1.23 -2.37 -0.43; Ta 1.38 1.81 -1.64; Ta -1.95 -1.02 1.76; Ta -0.22 2.57 1.44; Ru 2.44 1.56 0.72; Ta -0.99 -0.90 -2.67; Ta 0.68 -2.62 1.39; Ta -3.22 0.03 -0.62"}, "moving_most_across_the_top": "Ru, 2.5 Å from the guest", "at_the_end": {"neighbours": {"Ru": {"count": 8, "shortest_Å": 2.53, "mean_Å": 2.92}, "Ta": {"count": 6, "shortest_Å": 2.89, "mean_Å": 3.07}}, "charge_e": 1.46, "volume_Å³": 13.1, "moment_μB": 0.0}, "jump_Å": 2.01, "neighbours_left_behind": 4, "other_atoms_that_moved_over_1_Å": ["Ta 1.8", "Ta 1.3", "Ru 1.3", "Ta 1.2", "Ru 1.2", "Ta 1.1"], "band": [[0.0, 0.0], [0.1, 0.21], [0.2, 0.44], [0.3, 0.66], [0.5, 0.54], [1.0, 0.62], [1.2, 0.77], [1.3, 0.8], [1.9, -0.19], [2.0, -0.35], [2.0, -0.65]], "other_bands'_tops_eV": ["1.43 (unfinished)", "1.59 (unfinished)", "1.60 (unfinished)", "3.66 (unfinished)", "5.17 (unfinished)"], "moved_with_spin": false, "rise_in_the_cell's_pressure_from_start_to_top_GPa": 0.46}}, {"cell": 3, "solution_energy_eV": {"r²SCAN": 0.48, "PBEsol": 0.4, "RPBE": 0.44}, "barrier_eV": {"r²SCAN": 1.3, "PBEsol": 1.35, "RPBE": 1.21}, "top_over_the_element_eV": {"r²SCAN": 1.78, "PBEsol": 1.75, "RPBE": 1.65}, "end_over_start_eV": {"r²SCAN": 0.78, "PBEsol": 0.87, "RPBE": 0.71}, "log10_of_the_hop's_rate_per_s": {"100 °C": {"r²SCAN": -4.7, "PBEsol": -5.3, "RPBE": -3.5, "spread": 1.8}, "400 °C": {"r²SCAN": 3.4, "PBEsol": 3.1, "RPBE": 4.1, "spread": 1.0}}, "in_r²SCAN": {"start's_distance_from_the_void_Å": 3.3, "at_the_start": {"neighbours": {"Ru": {"count": 7, "shortest_Å": 2.55, "mean_Å": 3.11}, "Ta": {"count": 7, "shortest_Å": 2.79, "mean_Å": 2.94}}, "charge_e": 1.12, "volume_Å³": 14.1, "moment_μB": 0.0, "atoms_near": "Ru -0.12 0.71 -2.45; Ru -1.47 1.70 1.40; Ta 0.29 -0.47 2.73; Ta 1.88 -1.12 -1.83; Ta -2.65 0.72 -0.95; Ta 0.96 2.77 -0.18; Ta 2.73 0.31 1.03; Ta -1.74 -2.15 1.08; Ru 1.72 -2.37 1.06; Ta -1.81 -1.94 -1.84; Ru 0.45 -3.03 -1.06; Ru 1.30 1.98 2.33; Ru 2.71 1.35 -1.50; Ru -1.31 2.96 -1.29"}, "host_atoms_displaced_over_1_Å_at_the_start": {"Ru": 1, "Ta": 2}, "rise_in_the_cell's_pressure_on_insertion_GPa": 3.0, "estimated_change_at_a_relaxed_volume_eV": {"solution_energy": -0.18, "barrier": -0.06}, "at_the_top": {"neighbours": {"Ru": {"count": 7, "shortest_Å": 2.62, "mean_Å": 3.02}, "Ta": {"count": 8, "shortest_Å": 2.74, "mean_Å": 3.2}}, "charge_e": 1.27, "volume_Å³": 14.3, "moment_μB": 0.0, "atoms_near": "Ru -1.83 1.66 0.84; Ta 1.28 -1.68 1.74; Ru 2.25 0.90 1.41; Ta 1.91 1.60 -1.29; Ru -0.62 1.98 -1.89; Ta -1.94 -0.80 -1.97; Ta -1.60 -1.26 2.25; Ru 0.21 0.31 3.10; Ru 0.58 -0.25 -3.07; Ta -0.60 -3.13 0.12; Ru -3.17 -0.67 0.38; Ru 0.44 2.72 1.94; Ta 1.94 -2.04 -1.94"}, "moving_most_across_the_top": "Ta, 3.4 Å from the guest", "at_the_end": {"neighbours": {"Ru": {"count": 8, "shortest_Å": 2.64, "mean_Å": 3.02}, "Ta": {"count": 8, "shortest_Å": 2.83, "mean_Å": 3.2}}, "charge_e": 1.39, "volume_Å³": 13.7, "moment_μB": 0.0}, "jump_Å": 2.17, "neighbours_left_behind": 5, "other_atoms_that_moved_over_1_Å": ["Ru 2.2", "Ta 1.8", "Ru 1.1"], "band": [[0.0, 0.0], [0.2, 0.1], [0.6, 0.46], [1.1, 1.2], [1.7, 1.27], [2.0, 1.05], [2.2, 0.72]], "other_bands'_tops_eV": ["1.58", "1.68", "1.58 (unfinished)", "3.85 (unfinished)"], "moved_with_spin": false, "rise_in_the_cell's_pressure_from_start_to_top_GPa": 0.46}}, {"cell": 3, "doubts": ["Some of these results are doubtful; see the notes after them."], "solution_energy_eV": {"r²SCAN": 0.6, "PBEsol": 0.41, "RPBE": 0.53}, "barrier_eV": {"r²SCAN": 0.99, "PBEsol": 1.17, "RPBE": 0.98}, "top_over_the_element_eV": {"r²SCAN": 1.58, "PBEsol": 1.58, "RPBE": 1.51}, "end_over_start_eV": {"r²SCAN": 0.94, "PBEsol": 1.17, "RPBE": 0.97}, "log10_of_the_hop's_rate_per_s": {"100 °C": {"r²SCAN": -0.4, "PBEsol": -2.9, "RPBE": -0.3, "spread": 2.6}, "400 °C": {"r²SCAN": 5.8, "PBEsol": 4.4, "RPBE": 5.8, "spread": 1.4}}, "in_r²SCAN": {"start's_distance_from_the_void_Å": 1.5, "at_the_start": {"neighbours": {"Ru": {"count": 7, "shortest_Å": 2.56, "mean_Å": 2.86}, "Ta": {"count": 5, "shortest_Å": 2.67, "mean_Å": 2.94}}, "charge_e": 1.26, "volume_Å³": 13.3, "moment_μB": 0.0, "atoms_near": "Ru 2.47 0.70 -0.01; Ru -2.61 -0.06 0.39; Ta -0.77 -2.35 1.02; Ru 0.76 2.15 -1.46; Ru -0.81 -1.82 -1.91; Ta 0.18 2.36 1.51; Ta 1.75 -0.58 -2.24; Ru 1.79 -1.23 2.05; Ru -1.14 0.36 2.84; Ta -1.72 2.51 -0.72; Ta -0.99 0.72 -2.93; Ru 1.16 -3.01 -0.57"}, "host_atoms_displaced_over_1_Å_at_the_start": {"Ru": 1, "Ta": 1}, "rise_in_the_cell's_pressure_on_insertion_GPa": 2.88, "estimated_change_at_a_relaxed_volume_eV": {"solution_energy": -0.17, "barrier": -0.08}, "at_the_top": {"neighbours": {"Ru": {"count": 5, "shortest_Å": 2.41, "mean_Å": 2.66}, "Ta": {"count": 8, "shortest_Å": 2.69, "mean_Å": 3.27}}, "charge_e": 1.13, "volume_Å³": 13.4, "moment_μB": 0.0}, "moving_most_across_the_top": "the guest", "at_the_end": {"neighbours": {"Ru": {"count": 7, "shortest_Å": 2.38, "mean_Å": 2.91}, "Ta": {"count": 6, "shortest_Å": 2.73, "mean_Å": 3.01}}, "charge_e": 1.09, "volume_Å³": 13.5, "moment_μB": 0.0}, "jump_Å": 2.67, "neighbours_left_behind": 6, "other_atoms_that_moved_over_1_Å": ["Ru 1.9", "Ta 1.2"], "band": [[0.0, 0.0], [0.2, 0.04], [0.3, 0.15], [0.7, 0.39], [1.2, 0.51], [1.4, 0.63], [1.7, 0.94], [2.0, 1.06], [2.2], [2.5, 1.09], [2.7, 1.0]], "other_bands'_tops_eV": ["1.91", "2.65"], "proposed_paths_that_gave_no_band": 2, "moved_with_spin": false, "rise_in_the_cell's_pressure_from_start_to_top_GPa": 0.6}, "notes_on_the_results": {"doubts": ["The end lies under 0.05 eV below the top, on the band or in the single points, so the guest may fall straight back."]}}], "run_times": ["a search for paths on the learned potential PET-MAD-S 1.6 (101 atoms): 3,818 s on 16 vCPUs (AMD EPYC).", "r²SCAN relaxations and elastic bands in our DFT code, for a guest in a void, 6 runs (101 atoms): 1,571 to 6,694 s each on 16 vCPUs (Intel Xeon 6975P-C, Intel Xeon Platinum 8259CL, Intel Xeon Platinum 8488C).", "searches for saddles and their ends with a learned potential, and not DFT, 6 runs (101 atoms): 3 to 149 s each on one shared H100.", "r²SCAN relaxations and elastic bands in our DFT code, for a guest in a void, 4 runs (101 atoms): 66 to 144 s each on one H100.", "searches for lower electronic states, and single points in r²SCAN, PBEsol and RPBE, in our DFT code, 6 runs (101 atoms): 149 to 182 s each on one H100.", "r²SCAN relaxation of an element's crystal in our DFT code (2 atoms): 15 s on 8 vCPUs (AMD EPYC).", "PBEsol relaxation of an element's crystal in our DFT code (2 atoms): 10 s on 8 vCPUs (AMD EPYC).", "RPBE relaxation of an element's crystal in our DFT code (2 atoms): 11 s on 8 vCPUs (AMD EPYC).", "searches for lower electronic states, and single points in r²SCAN, PBEsol and RPBE, in our DFT code, 3 runs (100 atoms): 46 to 56 s each on one H200."]}